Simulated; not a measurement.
{"material": "amorphous In₁₄Te₈₆", "family": "selector and phase-change alloys", "design": {"base": "Te", "second": "In", "second_percent": 14, "third": null, "third_percent": 0, "fourth": null, "fourth_percent": 0}, "nominal_atomic_percent": {"In": 14.0, "Te": 86.0}, "method": "One cell of this glass. A learned potential (a NEP) made a melt of about 100 atoms at 1400 K. The DFT code then cooled it on r²SCAN+rVV10's own forces, from 1200 to 300 K at 14 K/ps under 0.3 GPa, at Γ, with large-core PAW datasets, a cutoff of 300 eV, a smearing of 0.15 eV, steps of 12 fs and a loose convergence of the electrons. It then relaxed the atoms and the volume at 0 K, with its usual datasets. One cell's values scatter about the glass's. The load was chosen to bring six trial glasses near their measured densities when a learned potential cooled them. So fast a quench leaves more disorder than a real glass has, and the composition may really crystallise or unmix. The DFT code calculated the cells in r²SCAN+rVV10 at Γ, without spin. A cell counts as relaxed if no force is over 0.15 eV/Å. A learned potential proposes how the ions follow a strain or a field, and directions in which it slides are pinned. That can leave one cell's modulus a fifth too high. The moduli are Voigt's averages, an upper bound. Neighbours are counted within 0.4 Å of the sum of their covalent radii but not across four-membered rings, and their means are over the atoms. The mean bond length averages each kind of bond's median. The formation energy is from the elements' crystals, in the same build and at the same cutoff but on their own k-meshes, with no correction. The electrons' responses are plain r²SCAN's. ε∞ and the Born charges are by perturbation theory, on a shifted 2×2×2 mesh. The spectrum is the DFT code's, of independent electrons on a 2×2×2 mesh, with the empty bands raised by HSE06's shift. Tauc's line is fitted where α is 100,000 to 400,000 per cm. The index is at 1550 nm, from that spectrum alone. The index leaves out the defects' absorption, below the Tauc gap or under 0.25 eV in r²SCAN. From that cut up to the foot of the range of Tauc's fit, or to 0.2 eV above the cut if that is higher, ε₂ is capped by a curve of Tauc's form, (1 − cut/E)², which is scaled to meet the spectrum there, so that ε₂ falls to zero with no step. That shape is a choice. The cut, and the share of ε₂ that the cap keeps, are the whole glass's. A nearly gapless cell's index can be a fifth from the others'. In plain r²SCAN this cell's gap is 0.38 eV at Γ, but 0.25 eV on the spectrum's mesh, so a gap at Γ overstates its band gap.", "check_against_measurements": "None of these values has been checked against measurements.", "atoms_in_the_cell": {"In": 14, "Te": 86}, "density_g_per_cm3": 5.685, "youngs_modulus_gpa": null, "mean_coordination": 2.74, "mean_bond_length_angstrom": 2.844, "formation_energy_ev_per_atom": -0.043, "refractive_index": 4.314, "tauc_gap_ev": 0.735, "bulk_modulus_gpa": null, "shear_modulus_gpa": null, "hse06_gap_between_levels_at_gamma_ev": 0.601, "failures": ["It gave no response to a field. Its gap in r²SCAN is under 0.25 eV, at Γ or on a 2×2×2 mesh, which is too narrow for a response to a field."], "structure_relaxed_by_dft": {"cubic_cell_side_angstrom": 15.432, "positions_angstrom": {"In": [[12.318, 10.714, 5.776], [7.594, 13.474, 10.242], [8.502, 9.08, 5.251], [14.09, 7.841, 14.781], [8.009, 3.332, 4.557], [10.917, 1.605, 1.787], [7.112, 1.787, 0.581], [15.188, 14.64, 6.508], [9.377, 5.818, 7.138], [15.181, 2.75, 8.88], [7.86, 1.621, 8.161], [15.049, 8.608, 7.928], [14.012, 15.192, 2.109], [1.621, 15.155, 10.269]], "Te": [[12.294, 12.25, 8.132], [2.549, 2.93, 8.51], [10.459, 4.844, 4.754], [14.982, 11.321, 8.955], [12.229, 5.58, 8.7], [2.871, 1.913, 2.012], [9.98, 13.737, 6.895], [2.042, 12.649, 11.726], [11.345, 8.854, 2.239], [5.698, 9.432, 5.375], [14.302, 2.854, 11.511], [6.151, 7.828, 11.235], [0.252, 9.862, 0.588], [5.594, 12.026, 4.365], [10.504, 12.926, 1.807], [8.794, 7.056, 3.239], [3.636, 8.015, 2.569], [3.724, 0.012, 8.457], [9.557, 0.701, 4.056], [13.379, 2.439, 2.959], [0.077, 14.422, 13.815], [8.742, 1.421, 12.056], [6.685, 6.014, 5.839], [8.325, 4.293, 9.306], [6.229, 12.139, 12.238], [13.079, 14.137, 4.625], [7.338, 4.37, 13.119], [13.911, 2.451, 15.003], [12.073, 8.921, 13.148], [13.438, 12.669, 13.12], [11.861, 14.916, 0.158], [1.537, 1.759, 12.302], [3.061, 3.886, 11.125], [13.977, 4.339, 6.92], [7.251, 12.994, 7.525], [14.459, 15.361, 9.099], [7.06, 9.322, 9.031], [4.242, 11.245, 15.384], [3.62, 4.328, 14.487], [0.906, 12.094, 6.365], [6.96, 9.053, 2.014], [3.944, 6.757, 9.938], [8.203, 15.145, 14.239], [3.88, 4.099, 3.299], [5.546, 6.393, 14.167], [15.396, 4.539, 0.703], [9.648, 3.692, 0.531], [12.108, 1.512, 5.366], [10.531, 0.726, 8.304], [6.4, 0.797, 10.474], [10.309, 14.282, 10.95], [0.63, 6.038, 13.89], [13.188, 10.934, 1.351], [5.138, 2.073, 14.02], [6.852, 15.257, 2.717], [5.76, 4.886, 8.205], [7.762, 9.163, 14.774], [3.196, 10.91, 9.847], [0.988, 1.521, 5.555], [11.505, 3.468, 10.285], [8.825, 10.684, 11.178], [2.474, 6.128, 6.736], [7.831, 13.155, 1.157], [10.001, 7.462, 14.928], [1.922, 8.19, 11.47], [12.915, 6.597, 1.616], [3.564, 11.995, 2.498], [6.714, 4.13, 2.183], [12.853, 8.03, 6.231], [14.321, 10.344, 11.844], [9.852, 11.408, 4.534], [4.198, 14.003, 12.941], [10.142, 12.446, 13.045], [9.609, 8.574, 7.898], [4.3, 12.643, 7.943], [6.221, 1.7, 5.97], [15.142, 7.019, 10.244], [0.853, 7.505, 2.826], [2.046, 8.795, 6.507], [3.26, 8.57, 15.33], [0.99, 14.308, 1.03], [11.665, 3.765, 13.976], [1.236, 5.145, 4.35], [2.726, 0.018, 4.033], [14.557, 11.501, 4.065], [9.427, 6.133, 12.5]]}}, "notes_on_the_results": {"why_null": "Values of youngs_modulus_gpa, bulk_modulus_gpa and shear_modulus_gpa that aren't known to be sound are left out."}, "run_times": ["melt and quench on a learned NEP in LAMMPS, and an anneal on PET-MAD-S 1.6, of which only 4 hot melts are used here, 6 runs (100 atoms): 842 to 1,007 s each on 4 vCPUs (AMD EPYC).", "r²SCAN+rVV10 dynamics in the DFT code, for one of a quench's four stages, 16 runs (100 atoms): 149 to 202 s each on one H100.", "r²SCAN+rVV10 relaxation, 4 runs (100 atoms): 176 to 391 s each on 8 vCPUs (Intel Xeon).", "r²SCAN optical spectrum and HSE06 levels in the DFT code, 4 runs (100 atoms): 156 to 470 s each on 16 vCPUs (AMD EPYC, Intel Xeon).", "r²SCAN+rVV10 elastic constants in the DFT code, with the ions' moves proposed by the learned potential PET-MAD-S 1.6, 4 runs (100 atoms): 165 to 326 s each on 16 vCPUs (AMD EPYC).", "r²SCAN response to a field in the DFT code, 2 runs (100 atoms): 25 to 37 s each on one H100.", "r²SCAN+rVV10 force constants in the DFT code, along moves proposed by the learned potential PET-MAD-S 1.6, 2 runs (100 atoms): 137 to 218 s each on 16 vCPUs (AMD EPYC, Intel Xeon)."]}